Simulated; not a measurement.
{"material": "amorphous SiO₂/largely crystalline HfO₂ with an oxide layer of 50% Mo and 50% Pr", "family": "dipole layers between amorphous silica and largely crystalline hafnia", "design": {"dopant": "Pr", "codopant": "Mo", "share": 50}, "added_cations_1e14_per_cm2": {"Mo": 3.63, "Pr": 3.63}, "method": "Learned potentials made this structure. NEP89 quenched the two films, and PET-MAD relaxed them, and then, with every mass set to 25 u, melted the middle of the stack at 5000 K, held it at 3200 K for 4.5 ps, cooled it to 1400 K in 9 ps and then to 100 K, and relaxed it. r²SCAN in our DFT code at 500 eV (PAW, Γ point, dipole correction) then relaxed it for up to 12 steps, towards 0.12 eV/Å. Atoms tagged 0 stayed where the potentials put them, and those tagged 2 moved as one body. The undoped stacks' and crystalline oxides' values were calculated beforehand in our DFT code, with the same PAW files. A threshold shift is the vacuum step of a blank, which is the same stack with a layer of HfO₂, less this stack's. The learned potential is poor for open 4f shells, so it melted La in place of Pr, and only the DFT relaxation tells the two apart. There Pr is trivalent, with its 4f electrons held in the core, so their levels are left out of the gap.", "check_against_measurements": "This method missed its check: for six elements, differences between mean shifts were 0.32 V off, where 0.25 was allowed and predicting no change gives 0.44. That supports a large change's direction, and not its size. The other quantities are unchecked. No measured shift was compared for Mo. No measured shift was compared for Pr.", "limits": "There is no silicon channel, gate metal or fixed charge, and the layer was put at the interface by hand. The potentials have no explicit long-range electrostatics. PET-MAD's energies favour large dipoles more than r²SCAN's do, so it probably exaggerates differences between layers. The slab's free faces can set its gap. The melt's height is fixed by an assumed volume for each oxide, which the added thickness mostly repeats.", "note": "This is one small glass. Its step scatters from glass to glass by 0.6 to 1.2 V, depending on the layer, so only the mean of many is a prediction. A state's shares are as our DFT code divides it among the atoms, and another division would give other shares.", "caution": "Some of these results are doubtful; see the notes after them.", "zero_of_the_shifts": "The blank only adds HfO₂ to HfO₂, which should shift nothing, yet its vacuum step lies 0.26 ± 0.05 V from that of the stack with no layer, for an unknown cause. So the zero of these shifts is unsure by about that much, and those from the blank were mostly more negative than the measured ones.", "threshold_shift_of_all_cells_V": {"mean": -0.447, "standard_error": 0.077, "cells": 127, "mean_from_the_stack_with_no_layer": -0.185}, "r2SCAN": {"vacuum_step_hafnia_less_silica_eV": -1.321, "slab_gap_eV": 2.292, "highest_filled_state_shares": {"O": 0.94, "Si": 0.02, "Hf": 0.0, "Mo": 0.0, "Pr": 0.03}, "lowest_empty_state_shares": {"O": 0.41, "Si": 0.01, "Hf": 0.04, "Mo": 0.55, "Pr": 0.0}, "threshold_shift_V": -0.264, "largest_force_left_eV_per_angstrom": 0.079, "dopants": {"Mo": {"effective_coordination_number": 3.91, "oxygen_bond_angstrom": 1.775, "share_of_its_oxygens_on_Si": 0.06, "share_of_its_oxygens_on_Hf": 0.47}, "Pr": {"effective_coordination_number": 5.41, "oxygen_bond_angstrom": 2.415, "share_of_its_oxygens_on_Si": 0.45, "share_of_its_oxygens_on_Hf": 0.23}}, "Si_O_Si_bridges": 44, "oxygens_on_one_Si": 8, "O_O_bonds": 0}, "structure_from_the_learned_potentials": {"cell_angstrom": [10.5, 10.5, 30.0], "elements": "O O Si O O O O Si O O O Si O O O Si O Si Si O O O O O O O Si O Si Si O O O Si O O Si O Si O Si O O O O Si O O Si O Si O O O O Si O O Si O O Si Si O O Si Si O Si Si O O O Hf O Hf O Hf Hf Hf Hf Hf O O O O O Hf O O O O O O O Hf O Hf O Hf O Hf O O Hf O Hf O Hf O O O Hf O O O O Hf O O O O O Hf O Hf Hf O O O Hf O Hf O O O O Hf O Hf O O O O O O Mo O Pr O O Mo Pr O Pr O O O O O O Mo O O Pr O O Mo O O", "tags": "01110110011110011111010011011001010100000110011000001100011110110000110111122212122222121112121122212221112212111122212212121121121111112222212111111111111111111111111111", "positions_angstrom": [[8.967, 6.445, 8.152], [3.624, 7.673, 14.405], [1.082, 1.913, 10.792], [4.9, 6.884, 9.635], [9.405, 0.626, 8.038], [8.467, 6.76, 12.739], [9.321, 4.792, 10.279], [9.169, 3.607, 6.283], [5.308, 5.463, 5.324], [3.628, 10.056, 13.181], [7.491, 9.174, 12.407], [7.477, 7.64, 11.876], [1.45, 8.598, 13.284], [7.286, 8.563, 7.916], [1.901, 3.538, 7.565], [0.486, 9.725, 14.183], [8.725, 0.179, 10.69], [2.051, 4.322, 8.941], [9.741, 10.419, 9.454], [3.101, 9.823, 9.932], [4.008, 9.13, 7.405], [3.781, 7.681, 17.346], [6.119, 5.39, 7.757], [0.86, 5.498, 8.826], [8.204, 3.777, 12.404], [5.44, 9.244, 10.661], [3.455, 10.267, 8.4], [6.787, 3.122, 14.535], [3.059, 8.568, 13.125], [6.698, 5.622, 6.205], [3.082, 10.198, 5.243], [0.642, 0.623, 9.93], [2.336, 0.606, 7.576], [8.481, 10.441, 12.296], [7.866, 4.524, 5.858], [0.038, 8.697, 15.367], [9.377, 0.523, 6.411], [7.292, 7.122, 5.85], [1.704, 3.716, 5.962], [3.676, 7.601, 5.109], [1.979, 0.696, 5.982], [3.475, 7.76, 11.792], [5.947, 7.108, 12.04], [3.804, 6.419, 7.289], [4.608, 0.813, 8.923], [3.544, 1.128, 12.73], [3.618, 4.736, 9.152], [8.884, 2.026, 5.959], [8.414, 7.812, 8.826], [9.402, 3.874, 7.868], [4.685, 5.792, 8.48], [0.396, 0.261, 5.834], [1.749, 3.185, 10.054], [2.083, 1.474, 12.008], [2.661, 4.949, 5.4], [9.754, 5.168, 8.773], [0.123, 4.007, 5.601], [10.275, 2.526, 11.53], [8.07, 2.731, 13.672], [3.746, 2.196, 13.865], [7.801, 7.516, 10.282], [7.172, 8.71, 6.282], [9.615, 4.049, 11.686], [4.632, 1.174, 11.522], [8.358, 9.813, 5.913], [4.127, 9.036, 5.788], [3.829, 6.07, 5.706], [2.122, 2.226, 5.406], [4.897, 7.734, 10.99], [4.563, 0.063, 10.38], [5.762, 9.239, 5.616], [9.701, 8.822, 9.089], [1.184, 5.24, 15.311], [5.576, 0.544, 20.846], [2.424, 2.579, 16.154], [3.839, 9.452, 23.356], [0.338, 5.571, 24.836], [2.086, 1.616, 24.459], [5.684, 5.67, 20.689], [7.335, 4.208, 23.366], [7.517, 3.288, 19.175], [2.088, 6.868, 24.464], [9.078, 5.618, 22.884], [7.34, 8.016, 24.891], [9.075, 0.368, 22.873], [0.337, 8.014, 24.886], [3.867, 4.558, 21.287], [0.337, 4.205, 23.361], [9.194, 2.067, 19.249], [0.366, 1.777, 21.095], [8.836, 0.248, 16.24], [5.59, 8.338, 23.075], [5.58, 9.69, 19.275], [2.086, 5.617, 22.88], [3.711, 6.94, 20.351], [1.94, 0.399, 20.769], [7.335, 2.763, 24.888], [7.337, 9.454, 23.356], [9.084, 3.092, 23.072], [9.145, 5.986, 20.737], [9.086, 8.338, 23.072], [0.336, 9.453, 23.357], [7.332, 0.321, 24.83], [3.786, 9.634, 21.18], [7.338, 8.503, 19.607], [8.842, 9.878, 19.192], [9.083, 1.618, 24.458], [5.586, 3.092, 23.074], [0.31, 3.217, 19.646], [5.589, 5.62, 22.882], [2.085, 4.461, 19.369], [7.318, 9.768, 21.263], [7.44, 6.372, 17.406], [6.131, 0.289, 15.642], [3.839, 0.318, 24.829], [2.089, 3.089, 23.069], [0.338, 2.761, 24.881], [9.1, 0.642, 20.749], [5.584, 0.369, 22.87], [3.838, 8.013, 24.886], [7.109, 1.76, 20.622], [2.088, 8.338, 23.072], [7.366, 4.49, 21.096], [5.589, 6.867, 24.469], [4.131, 2.088, 18.011], [3.866, 8.597, 19.302], [5.585, 1.614, 24.459], [7.364, 7.05, 21.058], [9.21, 4.587, 19.289], [0.329, 0.321, 24.829], [3.687, 3.196, 19.618], [9.248, 6.102, 16.256], [2.009, 5.859, 20.826], [7.187, 4.487, 17.513], [1.942, 1.871, 19.193], [8.743, 7.136, 18.845], [7.334, 5.571, 24.846], [9.086, 6.869, 24.468], [3.834, 2.761, 24.888], [3.837, 4.205, 23.363], [2.084, 0.366, 22.876], [0.323, 4.488, 21.276], [3.837, 5.571, 24.838], [2.17, 9.574, 19.125], [7.872, 1.229, 13.012], [7.286, 8.768, 17.414], [4.353, 6.875, 15.886], [5.504, 4.061, 19.41], [10.494, 8.95, 17.792], [1.248, 0.543, 14.547], [3.969, 5.209, 15.977], [2.417, 1.21, 17.276], [5.116, 2.623, 15.798], [0.284, 9.805, 21.214], [1.114, 2.801, 14.128], [6.112, 6.882, 15.845], [0.235, 4.795, 12.592], [3.896, 1.683, 20.895], [9.839, 9.936, 13.045], [6.041, 6.856, 18.909], [6.921, 1.628, 17.852], [7.286, 0.092, 16.92], [0.758, 0.581, 17.362], [0.3, 3.704, 17.466], [10.3, 6.714, 13.812], [9.452, 2.819, 14.497], [3.373, 10.433, 16.651], [0.312, 5.334, 16.839], [0.408, 6.969, 20.604], [1.081, 6.563, 17.801]]}, "structure_after_r2SCAN": {"cell_angstrom": [10.5, 10.5, 30.0], "elements": "O O Si O O O O Si O O O Si O O O Si O Si Si O O O O O O O Si O Si Si O O O Si O O Si O Si O Si O O O O Si O O Si O Si O O O O Si O O Si O O Si Si O O Si Si O Si Si O O O Hf O Hf O Hf Hf Hf Hf Hf O O O O O Hf O O O O O O O Hf O Hf O Hf O Hf O O Hf O Hf O Hf O O O Hf O O O O Hf O O O O O Hf O Hf Hf O O O Hf O Hf O O O O Hf O Hf O O O O O O Mo O Pr O O Mo Pr O Pr O O O O O O Mo O O Pr O O Mo O O", "tags": "01110110011110011111010011011001010100000110011000001100011110110000110111122212122222121112121122212221112212111122212212121121121111112222212111111111111111111111111111", "positions_angstrom": [[8.967, 6.445, 8.152], [3.52, 7.638, 14.431], [1.047, 1.92, 10.799], [4.883, 6.888, 9.634], [9.405, 0.626, 8.038], [8.455, 6.743, 12.726], [9.323, 4.792, 10.285], [9.169, 3.607, 6.283], [5.308, 5.463, 5.324], [3.538, 10.008, 13.18], [7.47, 9.164, 12.399], [7.47, 7.629, 11.869], [1.363, 8.527, 13.288], [7.286, 8.563, 7.916], [1.901, 3.538, 7.565], [0.42, 9.705, 14.174], [8.681, 0.19, 10.675], [2.047, 4.318, 8.944], [9.718, 10.423, 9.458], [3.082, 9.828, 9.926], [4.008, 9.13, 7.405], [3.608, 7.622, 17.411], [6.119, 5.39, 7.757], [0.86, 5.498, 8.826], [8.172, 3.781, 12.428], [5.404, 9.241, 10.681], [3.455, 10.267, 8.4], [6.731, 3.113, 14.566], [2.978, 8.516, 13.126], [6.698, 5.622, 6.205], [3.082, 10.198, 5.243], [0.619, 0.617, 9.95], [2.336, 0.606, 7.576], [8.434, 10.45, 12.283], [7.866, 4.524, 5.858], [-0.059, 8.688, 15.362], [9.377, 0.523, 6.411], [7.292, 7.122, 5.85], [1.704, 3.716, 5.962], [3.676, 7.601, 5.109], [1.979, 0.696, 5.982], [3.445, 7.728, 11.798], [5.937, 7.1, 12.037], [3.804, 6.419, 7.289], [4.608, 0.813, 8.923], [3.481, 1.086, 12.751], [3.615, 4.731, 9.147], [8.884, 2.026, 5.959], [8.414, 7.812, 8.826], [9.402, 3.874, 7.868], [4.685, 5.792, 8.48], [0.396, 0.261, 5.834], [1.732, 3.176, 10.05], [2.035, 1.489, 12.032], [2.661, 4.949, 5.4], [9.754, 5.168, 8.773], [0.123, 4.007, 5.601], [10.243, 2.533, 11.537], [8.006, 2.723, 13.694], [3.694, 2.126, 13.911], [7.791, 7.512, 10.274], [7.172, 8.71, 6.282], [9.583, 4.057, 11.708], [4.575, 1.152, 11.548], [8.358, 9.813, 5.913], [4.127, 9.036, 5.788], [3.829, 6.07, 5.706], [2.122, 2.226, 5.406], [4.876, 7.723, 11.0], [4.541, 0.063, 10.384], [5.762, 9.239, 5.616], [9.695, 8.824, 9.098], [1.002, 5.147, 15.363], [5.38, 0.51, 20.948], [2.269, 2.571, 16.132], [3.644, 9.469, 23.462], [0.143, 5.588, 24.942], [1.891, 1.633, 24.566], [5.5, 5.676, 20.795], [7.14, 4.225, 23.472], [7.324, 3.275, 19.276], [1.893, 6.885, 24.57], [8.882, 5.635, 22.991], [7.144, 8.033, 24.997], [8.88, 0.385, 22.979], [0.142, 8.031, 24.993], [3.669, 4.577, 21.396], [0.142, 4.222, 23.468], [8.999, 2.05, 19.363], [0.199, 1.758, 21.162], [8.744, 0.159, 16.384], [5.395, 8.355, 23.182], [5.38, 9.643, 19.394], [1.891, 5.634, 22.987], [3.52, 6.937, 20.423], [1.747, 0.357, 20.852], [7.14, 2.78, 24.995], [7.142, 9.471, 23.463], [8.889, 3.109, 23.179], [8.962, 5.975, 20.834], [8.891, 8.355, 23.178], [0.141, 9.47, 23.464], [7.137, 0.338, 24.937], [3.577, 9.628, 21.268], [7.171, 8.493, 19.69], [8.7, 9.837, 19.298], [8.888, 1.634, 24.565], [5.39, 3.108, 23.181], [0.122, 3.208, 19.733], [5.394, 5.637, 22.989], [1.889, 4.458, 19.482], [7.139, 9.761, 21.361], [7.256, 6.333, 17.493], [6.058, 0.3, 15.624], [3.644, 0.335, 24.936], [1.894, 3.106, 23.176], [0.142, 2.778, 24.988], [8.912, 0.618, 20.841], [5.389, 0.386, 22.977], [3.643, 8.03, 24.993], [6.893, 1.74, 20.69], [1.892, 8.355, 23.178], [7.189, 4.493, 21.215], [5.394, 6.884, 24.575], [3.947, 2.314, 18.022], [3.653, 8.576, 19.356], [5.39, 1.631, 24.566], [7.19, 7.058, 21.153], [9.01, 4.564, 19.393], [0.134, 0.338, 24.935], [3.51, 3.217, 19.723], [9.05, 6.054, 16.274], [1.818, 5.856, 20.931], [6.988, 4.455, 17.605], [1.794, 1.841, 19.259], [8.56, 7.114, 18.902], [7.139, 5.588, 24.953], [8.891, 6.886, 24.574], [3.639, 2.778, 24.995], [3.642, 4.222, 23.469], [1.889, 0.383, 22.983], [0.129, 4.477, 21.378], [3.642, 5.588, 24.944], [1.918, 9.485, 19.23], [7.804, 1.232, 12.993], [7.074, 8.783, 17.504], [4.203, 6.837, 15.937], [5.339, 4.068, 19.56], [10.308, 8.947, 17.776], [1.22, 0.495, 14.544], [3.851, 5.162, 15.986], [2.282, 1.282, 17.344], [5.011, 2.562, 15.806], [0.094, 9.799, 21.34], [1.051, 2.776, 14.105], [5.961, 6.89, 15.929], [0.208, 4.778, 12.629], [3.729, 1.672, 20.957], [9.808, 9.967, 13.018], [5.881, 6.819, 19.001], [6.747, 1.598, 17.9], [7.139, 0.075, 16.968], [0.666, 0.564, 17.393], [0.127, 3.679, 17.582], [10.246, 6.678, 13.888], [9.388, 2.766, 14.521], [3.351, 10.517, 16.869], [0.104, 5.284, 16.88], [0.214, 6.953, 20.708], [0.842, 6.566, 17.806]]}, "notes_on_the_results": {"known_limit": "Where our DFT code holds a lanthanide's 4f shell in the core, it uses pslibrary's PAW files with an added f projector. That projector was set by agreement with VASP, so a repeat in VASP isn't wholly independent. "}, "run_times": ["melt and quench of 2 cells with the learned potential PET-MAD, 64 runs (170 atoms): 4,188 to 8,327 s each on 4 vCPUs (AMD EPYC).", "r²SCAN relaxation in our DFT code, 128 runs (170 atoms): 178 to 1,289 s each on 16 vCPUs (AMD EPYC, Intel Xeon).", "HSE06 single point in our DFT code, 4 runs (170 atoms): 519 to 1,327 s each on 16 vCPUs (AMD EPYC, Intel Xeon)."]}